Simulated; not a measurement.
{"material": "amorphous SiO₂/largely crystalline HfO₂ with an oxide layer of 50% Ce and 50% Cs, at 3.6×10¹⁴ cations/cm²", "family": "thinner and thicker dipole layers between amorphous silica and largely crystalline hafnia", "design": {"dopant": "Ce", "codopant": "Cs", "share": 50, "cations": 4}, "added_cations_1e14_per_cm2": {"Ce": 1.81, "Cs": 1.81}, "method": "Learned potentials made this structure. NEP89 quenched the two films, and PET-MAD relaxed them, and then, with every mass set to 25 u, melted the middle of the stack at 5000 K, held it at 3200 K for 4.5 ps, cooled it to 1400 K in 9 ps and then to 100 K, and relaxed it. r²SCAN at 500 eV (PAW, Γ point, dipole correction) then relaxed it for up to 12 steps, towards 0.12 eV/Å. Atoms tagged 0 stayed where the potentials put them, and those tagged 2 moved as one body. The undoped stacks' and crystalline oxides' values were calculated beforehand in the DFT code, with the same PAW files. A threshold shift is the vacuum step of a blank, which is the same stack with a layer of HfO₂, less this stack's. The blank's layer has as many cations as this one. What HSE06 adds to the blank is taken from a blank with eight. No cell was tested for whether bonds still join the silica to the hafnia.", "check_against_measurements": "At this dose the method failed its check. With La, Al and Y, mean shifts from the blank were 0.165 V off, where predicting no shift gives 0.166, though the three came out in the measured order. From the stack with no layer, which wasn't the check's zero, they were 0.05 V off. The measured values were interpolated or scaled from other doses, and the other elements and quantities are unchecked at this one. No measured shift was compared for Ce. No measured shift was compared for Cs.", "limits": "There is no silicon channel, gate metal or fixed charge, and the layer was put at the interface by hand. The potentials have no explicit long-range electrostatics. PET-MAD's energies favour large dipoles more than r²SCAN's do, so it probably exaggerates differences between layers. The slab's free faces can set its gap. The melt's height is fixed by an assumed volume for each oxide, which the added thickness mostly repeats.", "note": "This is one small glass. Its step scatters from glass to glass by 0.6 to 1.2 V, depending on the layer, so only the mean of many is a prediction. A state's shares are as the DFT code divides it among the atoms, and another division would give other shares.", "zero_of_the_shifts": "The blank only adds HfO₂ to HfO₂, which should shift nothing, yet its vacuum step lies 0.21 ± 0.05 V from that of the stack with no layer, for an unknown cause. So the zero of these shifts is unsure by about that much, and those from the blank were mostly more negative than the measured ones.", "threshold_shift_of_all_cells_V": {"mean": -0.886, "standard_error": 0.075, "cells": 119, "mean_from_the_stack_with_no_layer": -0.658}, "r2SCAN": {"vacuum_step_hafnia_less_silica_eV": 0.241, "slab_gap_eV": 1.466, "highest_filled_state_shares": {"Si": 0.0, "O": 0.95, "Hf": 0.04, "Cs": 0.0, "Ce": 0.0}, "lowest_empty_state_shares": {"Si": 0.0, "O": 0.04, "Hf": 0.0, "Cs": 0.0, "Ce": 0.95}, "threshold_shift_V": -1.394, "largest_force_left_eV_per_angstrom": 0.048, "dopants": {"Ce": {"effective_coordination_number": 4.6, "oxygen_bond_angstrom": 2.218, "share_of_its_oxygens_on_Si": 0.0, "share_of_its_oxygens_on_Hf": 1.0}, "Cs": {"effective_coordination_number": 7.78, "oxygen_bond_angstrom": 3.148, "share_of_its_oxygens_on_Si": 0.65, "share_of_its_oxygens_on_Hf": 0.65}}, "Si_O_Si_bridges": 44, "oxygens_on_one_Si": 8, "O_O_bonds": 0}, "structure_from_the_learned_potentials": {"cell_angstrom": [10.5, 10.5, 28.0], "elements": "Si O O O O Si O Si O O O O O O O O Si O O O O Si Si O Si Si Si Si O O O O O O O O O Si O O O Si Si O O O Si O Si Si Si Si O O Si O O O O O O O Si Si O O Si Si O Si O O Hf O O O Hf O O Hf O Hf Hf Hf O O O Hf Hf Hf O O O O O O O O O O O Hf O Hf Hf O O O Hf Hf O Hf O Hf O O O O O Hf Hf O O O O O Hf O O O O Hf Hf O Hf O O O O O O O Hf Hf Cs O O Ce O O Ce Cs O", "tags": "111110011001101000000000011101110111111111001001100110110110101100000001212111111121211212121212122122221121111111212222212221112212211122221222111111111", "positions_angstrom": [[1.288, 9.478, 11.185], [4.608, 2.911, 14.464], [8.075, 9.475, 12.717], [0.917, 7.906, 11.013], [4.203, 0.067, 10.315], [8.188, 0.898, 6.677], [1.486, 5.811, 5.028], [4.005, 0.034, 11.931], [9.344, 6.156, 10.501], [5.612, 6.841, 7.025], [10.018, 4.666, 8.287], [8.577, 3.571, 10.148], [4.893, 4.275, 12.269], [2.063, 1.444, 7.648], [8.808, 9.228, 10.179], [3.98, 1.221, 5.7], [5.26, 0.381, 6.27], [0.76, 6.857, 7.343], [5.217, 0.581, 7.871], [10.128, 4.132, 5.781], [8.543, 2.496, 7.004], [6.962, 6.324, 7.823], [1.515, 7.2, 5.937], [6.756, 0.891, 5.865], [4.861, 9.972, 8.979], [0.428, 6.381, 10.818], [9.602, 2.382, 10.559], [5.929, 3.597, 15.22], [9.312, 0.175, 5.703], [5.049, 9.865, 12.954], [7.348, 5.115, 11.849], [0.759, 5.579, 12.175], [3.102, 7.544, 6.151], [0.013, 10.074, 11.998], [5.671, 6.912, 12.818], [2.571, 9.753, 12.119], [6.264, 9.38, 9.57], [0.891, 4.046, 12.681], [1.53, 10.256, 9.795], [10.43, 1.722, 9.29], [6.94, 5.552, 9.289], [3.958, 3.134, 12.951], [1.259, 4.335, 5.742], [4.125, 8.691, 8.286], [1.393, 5.748, 9.671], [7.865, 5.227, 6.958], [2.407, 1.551, 6.018], [3.105, 4.426, 17.566], [6.038, 5.356, 12.784], [0.943, 5.465, 8.165], [9.067, 4.085, 7.036], [7.736, 9.159, 8.965], [6.013, 0.851, 17.263], [0.387, 9.993, 7.567], [8.942, 10.106, 11.535], [0.25, 4.067, 14.171], [1.448, 0.438, 5.322], [8.702, 1.2, 11.244], [3.922, 1.62, 12.362], [7.754, 7.709, 8.256], [0.128, 2.999, 11.688], [8.077, 10.421, 8.022], [8.063, 5.111, 10.409], [1.221, 4.216, 15.515], [0.643, 8.482, 5.385], [5.111, 9.277, 5.946], [0.287, 9.986, 5.944], [4.492, 8.036, 6.829], [2.027, 2.975, 5.284], [0.948, 0.635, 8.568], [1.867, 4.512, 7.245], [2.445, 3.664, 12.825], [8.359, 9.674, 21.433], [6.412, 9.737, 15.289], [4.478, 9.667, 22.92], [5.887, 2.727, 18.983], [10.015, 0.882, 18.833], [7.04, 2.463, 15.408], [8.579, 0.905, 17.336], [2.177, 6.306, 17.527], [6.376, 4.852, 14.309], [4.821, 7.848, 18.854], [0.524, 0.912, 22.53], [2.134, 9.658, 17.575], [7.244, 0.925, 21.15], [8.671, 6.196, 19.236], [6.1, 8.047, 17.232], [5.776, 0.92, 22.544], [6.625, 8.504, 13.716], [3.116, 6.158, 21.439], [3.367, 9.711, 19.257], [1.669, 9.66, 22.958], [5.868, 6.034, 18.704], [4.478, 6.162, 22.921], [3.409, 6.203, 19.337], [1.67, 6.157, 22.958], [0.641, 6.072, 18.818], [6.923, 6.174, 22.972], [1.673, 2.659, 22.957], [3.438, 7.887, 17.403], [4.528, 4.418, 20.956], [0.526, 7.911, 22.535], [4.524, 0.915, 20.958], [0.525, 4.41, 22.534], [2.046, 2.583, 17.645], [2.959, 9.815, 15.541], [4.481, 2.67, 22.913], [5.716, 4.123, 16.755], [7.322, 2.577, 17.542], [10.005, 7.907, 18.789], [0.933, 8.011, 17.201], [4.761, 0.921, 18.911], [2.102, 2.869, 15.574], [9.831, 4.417, 18.773], [9.771, 0.924, 20.946], [3.467, 1.012, 17.342], [9.776, 7.919, 20.951], [4.528, 7.91, 20.961], [9.728, 9.674, 22.904], [5.775, 4.42, 22.546], [8.361, 6.174, 21.439], [0.906, 0.84, 17.27], [7.246, 7.922, 21.153], [6.924, 2.671, 22.966], [6.921, 9.671, 22.963], [8.592, 9.675, 19.287], [4.662, 4.408, 18.814], [8.701, 8.132, 17.246], [1.997, 0.91, 21.142], [9.73, 6.168, 22.912], [8.583, 2.662, 19.264], [8.359, 2.674, 21.435], [3.114, 9.661, 21.441], [0.589, 2.685, 19.069], [7.298, 9.688, 17.619], [0.633, 9.643, 19.088], [9.773, 4.422, 20.95], [2.002, 7.909, 21.149], [7.246, 4.427, 21.155], [1.998, 4.41, 21.144], [3.369, 2.595, 19.331], [9.732, 2.67, 22.906], [5.777, 7.917, 22.548], [3.114, 2.662, 21.436], [0.158, 7.815, 14.402], [5.914, 9.657, 19.131], [1.852, 5.704, 15.557], [7.338, 6.336, 16.908], [0.457, 4.072, 16.967], [8.375, 4.349, 17.29], [4.592, 0.404, 15.337], [9.718, 1.266, 14.661], [7.573, 7.241, 14.888]]}, "structure_after_r2SCAN": {"cell_angstrom": [10.5, 10.5, 28.0], "elements": "Si O O O O Si O Si O O O O O O O O Si O O O O Si Si O Si Si Si Si O O O O O O O O O Si O O O Si Si O O O Si O Si Si Si Si O O Si O O O O O O O Si Si O O Si Si O Si O O Hf O O O Hf O O Hf O Hf Hf Hf O O O Hf Hf Hf O O O O O O O O O O O Hf O Hf Hf O O O Hf Hf O Hf O Hf O O O O O Hf Hf O O O O O Hf O O O O Hf Hf O Hf O O O O O O O Hf Hf Cs O O Ce O O Ce Cs O", "tags": "111110011001101000000000011101110111111111001001100110110110101100000001212111111121211212121212122122221121111111212222212221112212211122221222111111111", "positions_angstrom": [[1.215, 9.465, 11.188], [4.457, 2.873, 14.382], [7.98, 9.474, 12.684], [0.84, 7.897, 11.0], [4.151, 0.057, 10.275], [8.188, 0.898, 6.677], [1.486, 5.811, 5.028], [3.921, 0.038, 11.885], [9.286, 6.135, 10.465], [5.612, 6.841, 7.025], [10.018, 4.666, 8.287], [8.51, 3.553, 10.085], [4.818, 4.24, 12.186], [2.063, 1.444, 7.648], [8.8, 9.207, 10.172], [3.98, 1.221, 5.7], [5.26, 0.381, 6.27], [0.76, 6.857, 7.343], [5.217, 0.581, 7.871], [10.128, 4.132, 5.781], [8.543, 2.496, 7.004], [6.962, 6.324, 7.823], [1.515, 7.2, 5.937], [6.756, 0.891, 5.865], [4.861, 9.972, 8.979], [0.365, 6.368, 10.807], [9.54, 2.363, 10.494], [5.774, 3.531, 15.149], [9.312, 0.175, 5.703], [4.965, 9.882, 12.901], [7.29, 5.076, 11.836], [0.658, 5.558, 12.162], [3.102, 7.544, 6.151], [-0.054, 10.07, 11.999], [5.564, 6.876, 12.728], [2.508, 9.734, 12.098], [6.262, 9.386, 9.568], [0.793, 4.012, 12.628], [1.483, 10.251, 9.801], [10.392, 1.716, 9.23], [6.898, 5.549, 9.273], [3.855, 3.123, 12.868], [1.259, 4.335, 5.742], [4.125, 8.691, 8.286], [1.367, 5.751, 9.674], [7.865, 5.227, 6.958], [2.407, 1.551, 6.018], [2.869, 4.305, 17.503], [5.948, 5.324, 12.735], [0.943, 5.465, 8.165], [9.067, 4.085, 7.036], [7.733, 9.157, 8.965], [5.79, 0.756, 17.18], [0.387, 9.993, 7.567], [8.878, 10.1, 11.526], [0.091, 3.952, 14.083], [1.448, 0.438, 5.322], [8.638, 1.183, 11.177], [3.795, 1.625, 12.256], [7.754, 7.709, 8.256], [0.083, 2.984, 11.585], [8.077, 10.421, 8.022], [8.008, 5.088, 10.399], [1.03, 4.086, 15.454], [0.643, 8.482, 5.385], [5.111, 9.277, 5.946], [0.287, 9.986, 5.944], [4.492, 8.036, 6.829], [2.027, 2.975, 5.284], [0.948, 0.635, 8.568], [1.867, 4.512, 7.245], [2.354, 3.678, 12.762], [8.121, 9.557, 21.353], [6.178, 9.63, 15.249], [4.241, 9.55, 22.839], [5.662, 2.622, 18.904], [9.785, 0.764, 18.762], [6.877, 2.39, 15.322], [8.356, 0.789, 17.254], [1.964, 6.203, 17.458], [6.236, 4.809, 14.268], [4.592, 7.745, 18.779], [0.287, 0.796, 22.45], [1.905, 9.54, 17.518], [7.006, 0.808, 21.07], [8.436, 6.089, 19.135], [5.886, 7.933, 17.165], [5.538, 0.803, 22.464], [6.512, 8.462, 13.656], [2.878, 6.041, 21.359], [3.146, 9.589, 19.178], [1.432, 9.543, 22.877], [5.631, 5.919, 18.616], [4.241, 6.045, 22.841], [3.177, 6.104, 19.247], [1.433, 6.04, 22.878], [0.407, 5.936, 18.712], [6.686, 6.057, 22.891], [1.436, 2.542, 22.877], [3.228, 7.785, 17.308], [4.291, 4.3, 20.876], [0.289, 7.794, 22.454], [4.287, 0.798, 20.878], [0.288, 4.293, 22.453], [1.824, 2.451, 17.578], [2.74, 9.728, 15.447], [4.244, 2.552, 22.832], [5.506, 4.023, 16.676], [7.104, 2.464, 17.473], [9.777, 7.788, 18.719], [0.716, 7.894, 17.138], [4.538, 0.814, 18.84], [1.926, 2.746, 15.498], [9.61, 4.292, 18.698], [9.534, 0.808, 20.866], [3.243, 0.881, 17.267], [9.538, 7.802, 20.87], [4.291, 7.793, 20.881], [9.491, 9.557, 22.824], [5.538, 4.303, 22.466], [8.124, 6.056, 21.359], [0.678, 0.718, 17.199], [7.009, 7.805, 21.073], [6.687, 2.554, 22.886], [6.684, 9.554, 22.883], [8.37, 9.563, 19.203], [4.43, 4.295, 18.748], [8.489, 8.024, 17.171], [1.76, 0.793, 21.062], [9.492, 6.051, 22.832], [8.354, 2.536, 19.174], [8.122, 2.557, 21.355], [2.877, 9.544, 21.36], [0.367, 2.57, 18.998], [7.077, 9.577, 17.539], [0.414, 9.526, 19.017], [9.536, 4.305, 20.87], [1.764, 7.792, 21.069], [7.008, 4.31, 21.075], [1.76, 4.293, 21.064], [3.142, 2.47, 19.244], [9.494, 2.553, 22.826], [5.54, 7.8, 22.468], [2.876, 2.545, 21.355], [-0.068, 7.72, 14.371], [5.693, 9.555, 19.049], [1.628, 5.584, 15.502], [7.125, 6.226, 16.863], [0.214, 3.895, 16.864], [8.155, 4.241, 17.219], [4.37, 0.321, 15.283], [9.571, 1.178, 14.644], [7.447, 7.209, 14.79]]}, "run_times": ["melt and quench of 2 cells with the learned potential PET-MAD, 64 runs (153 atoms): 3,071 to 5,132 s each on 4 vCPUs (AMD EPYC, Intel Xeon).", "r²SCAN relaxation, 125 runs (153 atoms): 310 to 4,930 s each on 16 vCPUs (AMD EPYC, Intel Xeon).", "HSE06 single point, 4 runs (153 atoms): 398 to 984 s each on 16 vCPUs (AMD EPYC, Intel Xeon).", "r²SCAN relaxation, with no result as it passed its time limit: 21,604 s on 16 vCPUs (AMD EPYC)."]}